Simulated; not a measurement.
{"formula": "TlI", "space_group": "Pm-3m", "property": "band gap under pressure", "method": {"name": "r²SCAN+rVV10, from cells of slightly less and more volume with the shape and atoms relaxed, at 0 K", "program": "dft", "known_error": "In our tests of r²SCAN on nine mostly stiff crystals without moments, the gap's dE/d ln V was on average 1.0 eV from the measured one and its dE/dP 7 meV per GPa, though a soft crystal's error per GPa can be many times that."}, "notes": ["The slopes leave out spin–orbit coupling, which can change them.", "The remaining notes are on the crystal's structure and ground state.", "A real form can lie above another if it is made at high pressure or temperature. DFT can also misrank two forms, as r²SCAN puts rutile above anatase, and hcp Co above bcc.", "Without spin–orbit coupling, the gap in r²SCAN+rVV10 of a halide of Tl or Pb is typically about 10% too narrow.", "With spin–orbit coupling a gap in r²SCAN+rVV10 is usually too narrow, so it needn't be nearer the real one than the gap without."], "values": {"gap_slope_with_pressure_meV_per_GPa": -156, "gap_slope_with_log_volume_eV": 3.64, "least_direct_gap_slope_with_log_volume_eV": 2.09, "hydrostatic_bulk_modulus_GPa": 23.3}, "measured": ["Measured on TlI (Cmcm): bulk modulus 17.1 GPa."], "structure": {"cell": {"a": 4.186}, "sites": [["Tl", "1a", 0, 0, 0], ["I", "1b", 0.5, 0.5, 0.5]], "relaxed_in": "r²SCAN+rVV10", "starting_structure": "a calculated one from the Materials Project"}, "ground_state": {"method": "r²SCAN+rVV10", "program": "dft", "energy_above_hull_meV_per_atom": 9, "band_gap_eV": 1.88, "band_gap_with_spin_orbit_eV": 0.98, "magnetic_order": "none"}, "notes_on_the_results": {"notes": ["With 2% less and more volume (steps of 0.02 in ln V), and the shape and atoms relaxed, the pressure changes by +0.49 and −0.44 GPa, which is a bulk modulus of 23.3 GPa.", "The r²SCAN+rVV10 gap changes by −75 meV when squeezed and by +71 meV when stretched, so dE/d ln V is 3.64 eV and dE/dP is −156.3 meV per GPa.", "The least direct gap changes by −43 meV when squeezed and by +41 meV when stretched, so its dE/d ln V is 2.09 eV and its dE/dP is −89.8 meV per GPa.", "The remaining notes are on the crystal's structure and ground state.", "The crystal lies 9 meV per atom above another structure of this formula, a measured one (COD 9008981) in space group Cmcm."]}, "run_times": {"this_property": ["r²SCAN+rVV10 relaxation in a fixed cell, 3 runs (2 atoms, 500 k-points, 1 step): 5 to 7 s each on 4 vCPUs (AMD EPYC), summing to 18 s.", "r²SCAN+rVV10 single point with band energies, 3 runs (2 atoms, 128 k-points, bands at 22 k-points): 4 to 5 s each on 4 vCPUs (AMD EPYC), summing to 14 s.", "Together these used 2.1 vCPU-minutes."]}}